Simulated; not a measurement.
{"formula": "Tl2HCl3", "space_group": "P-1", "property": "refractive index and optical absorption", "method": {"name": "r²SCAN+rVV10 by independent particles, moved to HSE06's gap, without excitons, local fields, phonons or spin–orbit coupling", "program": "dft", "known_error": "In our tests on 54 crystals with direct gaps over 1.2 eV, it missed the refractive index measured below the gap by 3% on average, while Abbe numbers were about a quarter too high, and absorption near the edge was often only half the measured."}, "notes": ["If p, d or f levels of Tl form a band edge, spin–orbit coupling mixes them, which can brighten a weak or forbidden transition, though not one that parity forbids, and can shrink the spread between polarisations.", "The onsets share the error of HSE06's gap. In our tests on ten halides of Tl or Pb, HSE06 without spin–orbit coupling missed the measured gap by 0.3 eV on average, either way.", "In our tests on five halides of Tl or Pb, HSE06's gap with the coupling was 0.4 to 1.0 eV narrower than the measured one.", "Coordinates of k are in the reciprocal axes of the conventional cell.", "The remaining notes are on the crystal's structure and ground state.", "Without spin–orbit coupling, the gap in r²SCAN+rVV10 of a halide of Tl or Pb is typically about 10% too narrow.", "With spin–orbit coupling a gap in r²SCAN+rVV10 is usually too narrow, so it needn't be nearer the real one than the gap without."], "caution": "Some of these results are doubtful; see the notes after them.", "values": {"refractive_index_at_long_wavelengths": 1.95, "electronic_permittivity": 3.81, "refractive_index_at_589_nm": 2.01, "refractive_index_at_589_nm_by_polarisation": {"at 57° from a": 1.97, "at 47° from b": 1.98, "at 43° from b": 2.08}, "birefringence_at_long_wavelengths": 0.102, "birefringence_at_589_nm": 0.11, "abbe_number": 22, "onset_of_direct_absorption_at_1_per_μm_eV": 4.34, "onset_above_band_gap_eV": 0.08, "onset_of_direct_absorption_at_10_per_μm_eV": 4.8, "direct_absorption_at_589_nm_per_μm": 0, "efficiency_of_an_ideal_solar_cell_0.5_μm_thick_by_direct_absorption_percent": 0.0}, "structure": {"cell": {"a": 5.271, "b": 6.517, "c": 10.647, "alpha": 93, "beta": 113.85, "gamma": 86.91}, "sites": [["Tl", "2i", 0.1293, 0.2741, 0.3976], ["Tl", "2i", 0.1913, 0.271, 0.936], ["H", "2i", 0.3669, 0.6583, 0.3218], ["Cl", "2i", 0.195, 0.8056, 0.4098], ["Cl", "2i", 0.1787, 0.8109, 0.9056], ["Cl", "2i", 0.5058, 0.4754, 0.7448]], "relaxed_in": "r²SCAN+rVV10", "starting_structure": "a calculated one from the Alexandria database"}, "ground_state": {"method": "r²SCAN+rVV10", "program": "dft", "energy_above_hull_meV_per_atom": 40, "magnetic_order": "none"}, "notes_on_the_results": {"notes": ["Every transition is moved up by 0.49 eV, which makes the least direct gap 4.29 eV, as in HSE06. The band gap in HSE06 is 4.26 eV, and without phonons nothing is absorbed between the two.", "The transition across r²SCAN+rVV10's least direct gap, at a point near k = (0.45, 0.51, 0.09), is weak: its Kane energy 2|p|²/m is 0.21 eV, as a mean over polarisations. The first transition at that point whose mean Kane energy is 1 eV or more lies 0.10 eV higher.", "Some polarisation reaches 1 per μm at 4.31 eV, and at 4.42 eV all of them do, a spread of 0.11 eV. The first polarisation lies at 24° from b and the last at 14° from c, 80° apart.", "Up to 11 eV, the mean ε₂, smoothed by 0.1 eV, has peaks of 7.7 at 6.6 eV and 3.5 at 9.4 eV.", "Spin–orbit coupling, which is left out, narrows the least direct gap by 0.23 eV, and may move the onsets by as much.", "The remaining notes are on the crystal's structure and ground state.", "The crystal's relaxation moved far from the starting structure."]}, "run_times": {"this_property": ["HSE06 single point with band energies (12 atoms, 18 k-points, bands at 6 k-points): 15 s on 16 vCPUs (Intel Xeon).", "r²SCAN+rVV10 single point with independent-particle optics (12 atoms, 48 k-points, 24-point k-mesh for the optics, 108 bands, k·p interpolation between the k-points): 85 s on 4 vCPUs (Intel Xeon).", "r²SCAN+rVV10 single point with independent-particle optics (12 atoms, 48 k-points, 1 k-point for the optics, 30 empty bands): 49 s on 4 vCPUs (Intel Xeon).", "Together these used 13 vCPU-minutes."]}}